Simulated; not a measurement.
{"film": "Al3Sc", "face": "Al₃Sc(111)", "precursor": "ScI3", "co_reactants": ["Al(CH3)3"], "about": "A calculated cycle of thermal atomic layer deposition (ALD), in growth on one face of the film itself, so it says nothing of nucleation on another material. Its values are calculated, and use a measurement only where they say so. The precursor and the process may never have been tried, and volatility wasn't calculated. * marks an adsorbed species, (g) a gas and (s) a solid. Formulas show which atoms are joined, and no multiple bonds.", "caveat": "In rev-vdW-DF2's tests of this slab with Cl, CO and an adatom, a finer k-mesh than the energies' moved an energy of adsorption by up to 0.03 eV (2.3%), a wider cell (where the site was the same) by 0.04 eV (2.8%), and more held layers by 0.11 eV (7.6%), where the percentages are of those energies' mean size.", "series": ["Thermal ALD on Al₃Sc(111) with Al(CH3)3, in which the metal's precursor changes", "Thermal ALD on Al₃Sc(111) from ScI3, in which the co-reactant changes", "Thermal ALD from ScI3 and Al(CH3)3, in which the film or its face changes"], "conditions": "ScI3 at 10 Pa for 2 s, then Al(CH3)3 at 100 Pa for 10 s, each followed by 5 s in vacuum. Single ScI3 units are in equilibrium with larger molecules, which are taken to land as such units with no barrier. Single Al(CH3)3 units are in equilibrium with larger molecules, which are taken to land as such units with no barrier.", "method": {"slab": "The slab was cut from the crystal at rev-vdW-DF2's lattice (a = 4.094 Å), and is 7.3 Å thick, with its lowest 50% of atoms held and Al and Sc outermost. In rev-vdW-DF2 it had the lowest surface energy of 9 endings of 5 low-index faces that aren't polar, each in its smallest cell, at chemical potentials midway between those of the film's equilibria with its two neighbouring solids.", "dft": "Plane-wave PAW DFT in our DFT code. Each adsorbed fragment and each step was calculated alone on a slab about 11 to 14 Å wide. Learned potentials proposed poses and paths, and rev-vdW-DF2 gave the structures and the adsorbates' harmonic vibrations. r²SCAN+rVV10, optB88-vdW and RPBE are single points on those. optB88-vdW is close kin to rev-vdW-DF2, so their agreement shows little. RPBE has no dispersion, and can leave a molecule unbound on those structures, which acts as a false barrier to its landing, so its kinetics means little for bulky precursors.", "network": "The steps were listed by rule: the loss of each ligand, the scissions of small fragments, chosen transfers of H and of ligands, and the ways to volatile products. A step outside that list may be faster. A metal complex or silane that any of our cycles doses is taken only in the pose in which it lands, even where a step makes it on the face. Some have a form that is lower by 0.2 to about 2 eV, so such a step can be far too slow. No step here joins C* to C2*, which can matter. The co-reactant by itself runs on all this cycle's steps, which depend on the precursor's ligands, so its own deposit, and whether growth counts as self-limited, can differ greatly between cycles on one face.", "rates": "Harmonic transition-state theory, on the adsorbates' own modes less a saddle's lowest, with those under 50 cm⁻¹ raised to that, and ideal gases with their full entropy. There's no tunnelling, and equivalent paths count once. Diffusion and a molecule's landing in its adsorbed state are assumed to have no barrier. An atom joins or leaves a solid, with no barrier, as a bare adatom. On a flat face a lone one usually lies well above the solid, so the last ligand may leave more easily at a real step or island. A metal atom can also do so with one of the face's O, as at a kink, and in a further run with one halogen. Either can give etching, which may or may not be real. Where DFT's layers of a compound film's own elements, or of Al or Zn, gather into islands, atoms also pass straight between those and the solids, which can speed etching as well as growth, though a step's values are a lone adatom's. Other atoms first have to leave theirs.", "simulation": "Our own mean-field rate equations, with 15 sites a nm² and nothing fitted to measurements, ran from the clean face for up to 100 cycles. Residues can go on building up for thousands, so even a growth that isn't marked as still changing may later fall, or stop. By-products never return, one with a metal, Si or B but no C or H leaves no faster than its vapour pressure in that functional allows (where it isn't also a reactant, and the calculated solids and 100 Pa of O2 can make it up; RPBE's is often many powers of ten above the others', and can give false etching), and the face keeps its structure. In a cycle, residues stay on top and block the face, and a solid that their chemical potentials favour is only noted. The precursor was also run by itself, on the steps that all its cycles on this face share, and once more with its metal's carbides, nitrides, oxides and phosphides free to grow and one atomic layer of the film within reach. Any carbon of its own can also become graphite, with no barrier, in a third such run, and in no other. In those three its own O, and its N except on a nitride, are crowded as its other fragments are. No other solid has a surface of its own, so the model can miss the growth of an oxide that ends a real window. The cycles ended sooner only where they repeated exactly, or were very slow to integrate. Any others are marked as still changing if their deposit varied by over 5% plus 0.005 atoms a nm² in the last 30, unless they swing. A swing's mean can depend on the time steps. The metal and each calculated compound of the film's two elements can grow, with no barrier to nucleation or to mixing, though a bare metal atom reaches a compound only through its pure solid, and one atomic layer of the earlier film can react in each cycle, or in the whole of a reactant's run by itself. Many windows rest on that depth. Bare foreign adatoms that are under 1e-20 a site name no solid, unless the face also holds islands of them, or bare carbon chains.", "crowding": "A fragment's binding weakens as in DFT's layers of it, or of one with the same two or more atoms other than H, and steeply beyond the densest, which a small cell can make too sharp for a large ligand. Any other, and NH3, is raised by the layer's spreading pressure times its van der Waals footprint, and if it's volatile by at most its binding. Any attraction in DFT's layers is left out, unless single atoms gather into islands. A gas with a calculated vapour pressure counts as volatile above 1e-4 Pa, a sharp switch that can itself start or stop the growth. Only this cycle's own layers lend their curves, so another cycle on this face may crowd the same fragment differently. A molecule that may lie on top of the layer takes almost no room, so one that evaporates slowly can pile up past a layer. A metal complex's saddle is raised as its reactants are, and any other by the mean of its two sides. There are no hydrogen bonds between unlike species, so NH3 and H2O are hindered too much. In 5678 of our rev-vdW-DF2 calculations of a fragment or a saddle in a layer of another, made after this rule was chosen, the mean rise was 0.52 eV, and 0.80 eV by this rule, whose mean error was 0.50 eV (77% of the rises' mean size). 40% of those layers were of O, CO, Cl or F, and 75% on pure metals. A full layer can jam, since a step's products need their whole size in it, which can give a false lack of growth. Growth can be very sensitive to those sizes: making one residue 7% smaller cut one cycle's a hundredfold, and giving fragments that differ only in H their own sizes, in place of one, moved some onsets by over 200 K, in several functionals alike. The model also assumes that H crowds only H, that bare metal atoms crowd only each other, that a co-reactant's own O, N, halogen, Si, B, Al or Zn species crowd only each other (but for O beside a halide or oxide precursor), and that all the rest crowd each other. In DFT's layers those groups do crowd each other. The assumption stands in for a real layer's defects and for reactions on top of it, so the groups' amounts can add up to more than a real face holds. One further run has a single group."}, "checks_against_measurements": ["This model missed our pass mark against published processes (70% of each outcome right, and temperatures within 50 K, better than guessing their median and 75% in order). So did an earlier version, whose cases guided its changes. It ran at its own doses, on flat faces, and is fitted to no case, but wasn't built blind to any. Growth counted, self-limited or not, at any temperature that the paper tried, unless one foreign solid stayed favoured. The figures are rev-vdW-DF2's. Its new cases are too few for a pass. Of 6 processes that grew the metal, it grew it in 3, but all of those are just old cases with one more dose. In 6 that grew an oxide or a nitride, it grew no metal, but nothing else either. For 7 precursors, its temperatures of decomposition were a mean 219 K from the published ones (42% of the absolute temperature; +162 K with its sign), or 120 K (23%; +40 K) if their carbon can become graphite, against 85 K for guessing their median. Many of the published ones are only upper bounds, and one is disputed. On the old cases, which are no test of the changes, it grew the metal in 19 of the 24 that did (RPBE in 4, and rev-vdW-DF2 in 2 if every adsorbate crowds every other), and wrongly in 3 of the 11 that didn't. It was off by 78 K (16%; +58 K) in 18 lowest reported temperatures of growth, against 47 K for guessing, and by 267 K (50%; +255 K) in 8 of decomposition, or 126 K (24%; +37 K) with graphite, against 86 K. Temperatures outside 50 to 650 °C count as those ends, and without graphite 9 of the 15 precursors didn't decompose below 650 °C. Most of the processes that grew the metal burn the ligands of Ru, Rh or Ir, and none confirms the model's growth from a chloride, or of a silicide or an aluminide.", "Against the tabulated enthalpies of 26 whole reactions of 12 precursors (halides, carbonyls and RuO₄), for each molecule of precursor, the mean absolute error was 1.57 eV (47% of the mean size) in rev-vdW-DF2, 1.59 (47%) in r²SCAN+rVV10, 1.94 (57%) in optB88-vdW and 1.76 (52%) in RPBE. Every one was too far uphill in every method, so the methods' spread doesn't show this error. VASP repeated three of them in all but RPBE, and was a further 0.05 to 0.36 eV uphill (2% to 13% of the error). In rev-vdW-DF2, 93 differences between them of over 0.3 eV (5.1 on average) were 15% off, and 95% had the right sign. So rev-vdW-DF2 missed our pass mark (0.5 eV and 15%). For 3 that burn two precursors' ligands, the mean absolute error was 5.53 eV (8.9% of the mean size) in rev-vdW-DF2, 4.46 (7.1%) in r²SCAN+rVV10, 5.67 (9.1%) in optB88-vdW and 4.88 (7.8%) in RPBE. So rev-vdW-DF2 missed our pass mark (the same).", "Against 15 barriers of small molecules on Ru, Rh, Ir and NiAl, derived from measurements (three are those of functionals that match molecular beams, one of them RPBE), the mean absolute error was 0.41 eV (46% of the mean size) in rev-vdW-DF2, 0.50 (55%) in r²SCAN+rVV10, 0.35 (39%) in optB88-vdW and 0.16 (18%) in RPBE. On average rev-vdW-DF2 put the 7 from the gas 0.56 eV (77%) too low, the 5 splittings on the surface 0.29 eV (31%) too low and the 3 recombinations 0.28 eV (22%) too high. In rev-vdW-DF2, 29 differences between them of over 0.2 eV (0.87 on average) were 58% off, and 86% had the right sign. So rev-vdW-DF2 missed our pass mark (0.2 eV and 25%, with differences under 50% off and 85% right in sign). RPBE met it. Trends between faces are barely tested. No measured case had a halogen, a precursor or a large ligand, or was on Mo or a silicide.", "Against 9 binding energies of H, O and small molecules on Ru, Rh and Ir, derived from measurements, the mean absolute error was 0.33 eV (29% of the mean size) in rev-vdW-DF2, 0.49 (43%) in r²SCAN+rVV10, 0.33 (29%) in optB88-vdW and 0.29 (25%) in RPBE. In rev-vdW-DF2, all of them were too strong. RPBE's error is mostly that of NH₃ and two alkanes, which it binds too weakly or not at all. In rev-vdW-DF2, 7 differences between them of over 0.2 eV (0.61 on average) were 25% off, and 100% had the right sign. So rev-vdW-DF2 missed our pass mark (0.2 eV and 25%, with differences under 50% off and 85% right in sign). Trends between faces are barely tested. No measured case had a halogen, a precursor or a large ligand, or was on Mo or a compound."], "this_network": {"fragments": 37, "steps": {"with a saddle": 50, "with no saddle on their lowest proposed path": 6, "with an estimated top": 1, "dropped, since a fragment of theirs falls apart by itself": 1}, "layers": 10}, "how_steps_are_given": "Each functional's list is the reaction energy and the barrier (electronic, in eV), and log10 of the rate constant per second at 200, 300 and 400 °C. All are for the bare face, and count from reactants that lie apart, so crowding changes them. A rate is the constant times each reactant's coverage, and a landing's is for one site at its dose's pressure. The bonds and the prefactor are rev-vdW-DF2's, and the prefactor goes with the electronic barrier at 300 °C. The lists of fastest steps rank only scissions, chosen transfers and desorption, and not additions or most other reverse steps, which may be faster.", "cycle": {"simulation": "rev-vdW-DF2's at 400 °C", "outcome": "the cycles deposit an excess of the co-reactant's metal, with solid C favoured; the co-reactant by itself, from the clean face, goes on depositing its own metal", "route": "A closed route for one unit of film, which doesn't run at any useful rate. It's pieced together from the commonest steps in any of that simulation's cycles, with a preference for taking up a co-reactant and for ordinary by-products.", "net": {"reaction": "6 Al(CH3)3(g) + 1/2 [ScI3]2(g) → Al3Sc(s) + 3 Al(CH3)2I(g) + 3 C2H4(g) + 6 CH4(g)", "electronic energy, and free energy at 200, 300 and 400 °C with each gas at 1 bar, in eV": {"rev-vdW-DF2": [-1.15, -3.4, -3.87, -4.32], "r²SCAN+rVV10": [-0.9, -3.15, -3.63, -4.08], "optB88-vdW": [-0.56, -2.81, -3.28, -3.73], "RPBE": [-1.25, -3.5, -3.97, -4.43]}, "agreement": "The functionals agree on the sign at 300 °C, where they differ by up to 0.69 eV, or 19% of its mean size.", "by_other_methods": {"about": "Enthalpy at 298 K, partly from measurement. The gases and the solid's free atoms are in each method, in Gaussians, with rev-vdW-DF2's vibrations. The atoms condense by their elements' measured enthalpies of sublimation (CRC Handbook, 2000), and a compound forms from its elements in rev-vdW-DF2. It has no spin–orbit coupling, whose lowering of a heavy atom would put deposition further downhill. No rate or simulation uses it. Against the tabulated enthalpies of 12 reductions of gaseous halides and oxides by H₂, the mean absolute error was 0.46 eV (20% of the mean size) in ωB97M-V, 0.55 (23%) in ωB97M(2) and 0.35 (15%) in CCSD(T). So ωB97M-V missed our pass mark (0.5 eV and 15%). On the 26 reactions by which the slabs' methods were checked, the mean absolute error was 0.72 eV (21% of the mean size) in ωB97M-V, 0.85 (25%) in ωB97M(2) and 0.32 (9.4%) in CCSD(T). On the 3 that burn ligands, the mean absolute error was 1.68 eV (2.7% of the mean size) in ωB97M-V, 1.68 (2.7%) in ωB97M(2) and 0.32 (2.1%) in CCSD(T) (on the 1 that gave a value). No scored case had Rh or Ir.", "enthalpy_at_25_°C_eV": {"CCSD(T)": -0.85, "ωB97M-V": -0.65, "ωB97M(2)": -0.67}}}, "doses": [{"dose": "ScI3", "sum": "1/2 [ScI3]2(g) → ScI3*", "steps": [{"step": "[ScI3]2(g) → 2 ScI3*", "times": "1/2", "rev-vdW-DF2": [-5.33, 0.0, 3.4, 3.4, 3.1], "r²SCAN+rVV10": [-5.44, 0.0, 3.4, 3.4, 3.3], "optB88-vdW": [-5.37, 0.0, 3.4, 3.4, 3.2], "RPBE": [-3.04, 0.0, 3.3, 1.7, 0.0]}]}, {"dose": "Al(CH3)3", "sum": "6 Al(CH3)3(g) + ScI3* → Al3Sc(s) + 3 Al(CH3)2I(g) + 3 C2H4(g) + 6 CH4(g)", "steps": [{"step": "Al(CH3)3(g) → Al(CH3)3*", "times": "6", "rev-vdW-DF2": [-1.07, 0.0, 5.0, 4.9, 4.9], "r²SCAN+rVV10": [-1.15, 0.0, 5.0, 4.9, 4.9], "optB88-vdW": [-1.11, 0.0, 5.0, 4.9, 4.9], "RPBE": [-0.2, 0.0, 1.9, 1.7, 1.6]}, {"step": "Al(CH3)3* → Al(CH3)2* + CH3*", "times": "6", "rev-vdW-DF2": [-0.35, 0.21, 9.8, 10.2, 10.4], "r²SCAN+rVV10": [-0.42, 0.16, 10.3, 10.6, 10.8], "optB88-vdW": [-0.3, 0.25, 9.4, 9.8, 10.1], "RPBE": [-0.28, 0.3, 8.8, 9.4, 9.8], "bonds_at_the_saddle": "Al–C 2.40 Å", "log10_prefactor": 12.0}, {"step": "Al(CH3)2* → Al(CH3)* + CH3*", "times": "3", "rev-vdW-DF2": [0.06, 0.84, 3.7, 5.2, 6.3], "r²SCAN+rVV10": [-0.02, 0.79, 4.1, 5.6, 6.6], "optB88-vdW": [0.08, 0.87, 3.3, 4.9, 6.0], "RPBE": [0.09, 0.89, 3.2, 4.8, 5.9], "bonds_at_the_saddle": "Al–C 2.23 Å", "log10_prefactor": 12.6}, {"step": "Al(CH3)2* + ScI3* → Al(CH3)2I* + ScI2*", "note": "Its top is the highest of several saddles.", "rev-vdW-DF2": [0.99, 0.99, 2.6, 4.6, 5.9], "r²SCAN+rVV10": [1.05, 1.05, 2.0, 4.0, 5.5], "optB88-vdW": [0.98, 0.98, 2.7, 4.6, 6.0], "RPBE": [0.87, 0.87, 3.9, 5.6, 6.6], "bonds_at_the_saddle": "Sc–I 3.78 Å, Al–I 2.75 Å", "log10_prefactor": 13.2}, {"step": "Al(CH3)* → Al* + CH3*", "times": "3", "rev-vdW-DF2": [0.27, 1.21, 1.0, 3.1, 4.7], "r²SCAN+rVV10": [0.29, 1.36, -0.7, 1.8, 3.5], "optB88-vdW": [0.29, 1.19, 1.2, 3.3, 4.8], "RPBE": [0.53, 1.39, -0.9, 1.6, 3.3], "bonds_at_the_saddle": "Al–C 3.01 Å", "log10_prefactor": 13.8}, {"step": "CH3* → CH2* + H*", "times": "6", "rev-vdW-DF2": [-0.32, 0.99, 3.8, 5.4, 6.5], "r²SCAN+rVV10": [-0.38, 1.02, 3.5, 5.1, 6.3], "optB88-vdW": [-0.34, 1.04, 3.2, 4.9, 6.1], "RPBE": [-0.17, 1.11, 2.5, 4.3, 5.6], "bonds_at_the_saddle": "C–H 1.59 Å", "log10_prefactor": 14.1}, {"step": "CH2* → CH* + H*", "times": "6", "rev-vdW-DF2": [0.47, 1.29, 1.1, 3.2, 4.7], "r²SCAN+rVV10": [0.41, 1.38, 0.0, 2.3, 4.0], "optB88-vdW": [0.41, 1.29, 1.0, 3.2, 4.7], "RPBE": [0.58, 1.33, 0.6, 2.8, 4.4], "bonds_at_the_saddle": "C–H 1.71 Å", "log10_prefactor": 14.5}, {"step": "2 CH* → C2H2*", "times": "3", "rev-vdW-DF2": [-0.45, 0.61, 6.1, 7.3, 8.1], "r²SCAN+rVV10": [-0.24, 0.81, 3.9, 5.5, 6.5], "optB88-vdW": [-0.34, 0.67, 5.4, 6.7, 7.6], "RPBE": [-0.64, 0.54, 6.8, 7.9, 8.6], "bonds_at_the_saddle": "C–C 2.39 Å", "log10_prefactor": 12.6}, {"step": "C2H2* + H* → CH2CH*", "times": "3", "rev-vdW-DF2": [0.28, 0.72, 5.4, 6.8, 7.7], "r²SCAN+rVV10": [0.3, 0.78, 4.7, 6.2, 7.2], "optB88-vdW": [0.32, 0.78, 4.8, 6.2, 7.3], "RPBE": [0.27, 0.73, 5.3, 6.6, 7.6], "bonds_at_the_saddle": "C–H 1.44 Å", "log10_prefactor": 13.1}, {"step": "CH2CH* + H* → C2H4*", "times": "3", "rev-vdW-DF2": [-0.2, 0.81, 4.3, 5.8, 6.9], "r²SCAN+rVV10": [-0.21, 0.88, 3.6, 5.2, 6.4], "optB88-vdW": [-0.18, 0.85, 3.9, 5.5, 6.6], "RPBE": [-0.33, 0.76, 4.8, 6.3, 7.3], "bonds_at_the_saddle": "C–H 1.74 Å", "log10_prefactor": 13.0}, {"step": "C2H4* → C2H4(g)", "times": "3", "rev-vdW-DF2": [0.99, 0.99, 6.5, 8.3, 9.5], "r²SCAN+rVV10": [1.14, 1.14, 4.9, 6.9, 8.3], "optB88-vdW": [0.96, 0.96, 6.8, 8.5, 9.7], "RPBE": [0.26, 0.26, 13.0, 13.1, 13.1], "log10_prefactor": 17.0}, {"step": "Al(CH3)2I* → Al(CH3)2I(g)", "times": "3", "rev-vdW-DF2": [1.56, 1.56, 1.7, 4.5, 6.3], "r²SCAN+rVV10": [1.6, 1.6, 1.2, 4.0, 6.0], "optB88-vdW": [1.6, 1.6, 1.3, 4.1, 6.0], "RPBE": [0.63, 0.63, 11.6, 12.6, 13.1], "log10_prefactor": 18.2}, {"step": "ScI2* + CH3* → Sc(CH3)I2*", "times": "6", "rev-vdW-DF2": [-0.19, 0.4, 9.2, 9.8, 10.3], "r²SCAN+rVV10": [-0.16, 0.47, 8.4, 9.2, 9.8], "optB88-vdW": [-0.22, 0.4, 9.2, 9.9, 10.3], "RPBE": [-0.15, 0.47, 8.4, 9.2, 9.8], "bonds_at_the_saddle": "Sc–C 2.71 Å", "log10_prefactor": 13.3}, {"step": "Sc(CH3)I2* + H* → ScI2* + CH4*", "times": "6", "note": "Its top is the highest of several saddles.", "rev-vdW-DF2": [0.15, 0.82, 4.3, 5.9, 7.0], "r²SCAN+rVV10": [0.18, 0.89, 3.6, 5.3, 6.4], "optB88-vdW": [0.18, 0.88, 3.7, 5.4, 6.5], "RPBE": [-0.17, 0.77, 4.9, 6.3, 7.4], "bonds_at_the_saddle": "Sc–C 2.32 Å, C–H 1.60 Å", "log10_prefactor": 13.1}, {"step": "ScI2* → ScI* + I*", "rev-vdW-DF2": [0.78, 0.81, 3.8, 5.3, 6.4], "r²SCAN+rVV10": [0.83, 0.9, 2.8, 4.5, 5.7], "optB88-vdW": [0.82, 0.83, 3.7, 5.2, 6.3], "RPBE": [0.8, 0.83, 3.6, 5.2, 6.2], "bonds_at_the_saddle": "Sc–I 4.44 Å", "log10_prefactor": 12.5}, {"step": "ScI* → Sc* + I*", "note": "Its lowest proposed path had no saddle. Any further barrier is the height of a pose on that path over the lowest one.", "rev-vdW-DF2": [0.83, 0.87, 3.9, 5.6, 6.8], "r²SCAN+rVV10": [0.94, 1.0, 2.5, 4.5, 5.8], "optB88-vdW": [0.87, 0.9, 3.6, 5.4, 6.6], "RPBE": [0.92, 0.94, 3.1, 4.9, 6.2], "log10_prefactor": 13.2}, {"step": "Al(CH3)2* + I* → Al(CH3)2I*", "times": "2", "note": "Its lowest proposed path had no saddle. Any further barrier is the height of a pose on that path over the lowest one.", "rev-vdW-DF2": [0.35, 0.35, 9.3, 10.0, 10.5], "r²SCAN+rVV10": [0.41, 0.41, 8.7, 9.5, 10.1], "optB88-vdW": [0.3, 0.3, 9.8, 10.4, 10.9], "RPBE": [0.28, 0.28, 10.0, 10.5, 10.7], "log10_prefactor": 13.1}, {"step": "CH4* → CH4(g)", "times": "6", "rev-vdW-DF2": [0.19, 0.19, 11.5, 11.7, 11.8], "r²SCAN+rVV10": [0.2, 0.2, 11.3, 11.5, 11.7], "optB88-vdW": [0.21, 0.21, 11.3, 11.5, 11.6], "RPBE": [-0.1, 0.0, 13.0, 13.1, 13.1], "log10_prefactor": 13.3}, {"step": "Sc* → Sc(s)", "reaction_energy_eV": {"rev-vdW-DF2": -0.43, "r²SCAN+rVV10": -0.4, "optB88-vdW": -0.45, "RPBE": -0.41}}, {"step": "1/2 Sc(s) + Al* → 1/2 ScAl2(s)", "times": "2", "reaction_energy_eV": {"rev-vdW-DF2": -0.8, "r²SCAN+rVV10": -0.86, "optB88-vdW": -0.74, "RPBE": -0.82}}, {"step": "ScAl2(s) + Al* → Al3Sc(s)", "reaction_energy_eV": {"rev-vdW-DF2": -0.48, "r²SCAN+rVV10": -0.39, "optB88-vdW": -0.41, "RPBE": -0.42}}]}]}, "competing_reactions": {"fastest_steps_of_each_reactant_and_ligand": {"ScI3*": [{"step": "ScI3* → ScI2* + I*", "rev-vdW-DF2": [0.64, 0.69, 5.0, 6.3, 7.2], "r²SCAN+rVV10": [0.64, 0.75, 4.4, 5.8, 6.8], "optB88-vdW": [0.68, 0.71, 4.9, 6.2, 7.1], "RPBE": [0.59, 0.66, 5.3, 6.6, 7.4], "bonds_at_the_saddle": "Sc–I 4.48 Å", "log10_prefactor": 12.4}, {"step": "Al(CH3)3* + ScI3* → Al(CH3)3I* + ScI2*", "note": "Its top is the highest of several saddles.", "rev-vdW-DF2": [1.01, 1.01, 2.9, 4.9, 6.3], "r²SCAN+rVV10": [1.06, 1.06, 2.4, 4.5, 5.9], "optB88-vdW": [1.0, 1.0, 3.0, 5.0, 6.3], "RPBE": [0.82, 0.82, 5.0, 6.6, 7.5], "bonds_at_the_saddle": "Sc–I 3.80 Å, Al–I 2.90 Å", "log10_prefactor": 13.8}, {"step": "Al(CH3)2* + ScI3* → Al(CH3)2I* + ScI2*", "values": "as above"}, {"step": "ScI3* → ScI3(g)", "rev-vdW-DF2": [3.6, 3.6, -19.7, -13.2, -8.7], "r²SCAN+rVV10": [3.71, 3.71, -20.9, -14.2, -9.6], "optB88-vdW": [3.65, 3.65, -20.2, -13.7, -9.1], "RPBE": [2.21, 2.21, -4.9, -1.0, 1.7], "log10_prefactor": 18.4}], "Al(CH3)3*": [{"step": "Al(CH3)3* → Al(CH3)2* + CH3*", "values": "as above"}, {"step": "Al(CH3)3* → Al(CH3)3(g)", "rev-vdW-DF2": [1.07, 1.07, 6.8, 8.6, 9.9], "r²SCAN+rVV10": [1.15, 1.15, 5.9, 7.9, 9.3], "optB88-vdW": [1.11, 1.11, 6.4, 8.3, 9.6], "RPBE": [0.2, 0.2, 13.0, 13.1, 13.1], "log10_prefactor": 18.1}, {"step": "Al(CH3)3* + ScI3* → Al(CH3)3I* + ScI2*", "values": "as above"}], "CH3*": [{"step": "CH3* → CH2* + H*", "values": "as above"}, {"step": "CH3* → CH3(g)", "rev-vdW-DF2": [2.17, 2.17, -5.7, -1.9, 0.8], "r²SCAN+rVV10": [2.07, 2.07, -4.6, -1.0, 1.6], "optB88-vdW": [2.15, 2.15, -5.4, -1.6, 1.0], "RPBE": [1.66, 1.66, -0.2, 2.7, 4.6], "log10_prefactor": 17.2}]}, "the_precursor_alone": {"about": "One dose and purge of the precursor on the clean face at 400 °C, in rev-vdW-DF2's simulation.", "gases_given_off_less_taken_up_per_nm2": {"ScI3(g)": -0.81, "[ScI3]2(g)": -0.71, "AlI(g)": 0.051}, "left_on_each_nm2": {"ScI3*": 2.2, "Al*": 0.24}, "one_of_its_routes": "ScI3(g) → ScI3*", "steps": [{"step": "ScI3(g) → ScI3*", "rev-vdW-DF2": [-3.6, 0.0, 0.7, 2.2, 3.2], "r²SCAN+rVV10": [-3.71, 0.0, 0.0, 1.7, 2.9], "optB88-vdW": [-3.65, 0.0, 0.3, 2.0, 3.0], "RPBE": [-2.21, 0.0, 3.1, 3.5, 3.5]}]}, "by_thermodynamics": {"about": "Each reactant's most favourable overall reaction by itself or with the film, whatever its rate, among the calculated solids and this network's gases, by rev-vdW-DF2's free energy at 300 °C.", "ScI3": {"reaction": "[ScI3]2(g) → 2 ScI3(s)", "electronic energy, and free energy at 200, 300 and 400 °C with each gas at 1 bar, in eV": {"rev-vdW-DF2": [-2.71, -1.58, -1.35, -1.13], "r²SCAN+rVV10": [-3.03, -1.89, -1.67, -1.45], "optB88-vdW": [-3.09, -1.95, -1.73, -1.51], "RPBE": [-0.22, 0.92, 1.15, 1.37]}, "agreement": "The functionals disagree on the sign at 300 °C, where they differ by up to 2.88 eV, or 195% of its mean size."}, "Al(CH3)3": {"reaction": "Al3Sc(s) + Al(CH3)3(g) → Al4C3(s) + ScH2(s) + 7/2 H2(g)", "electronic energy, and free energy at 200, 300 and 400 °C with each gas at 1 bar, in eV": {"rev-vdW-DF2": [-0.55, -2.01, -2.15, -2.3], "r²SCAN+rVV10": [-0.65, -2.11, -2.25, -2.4], "optB88-vdW": [-0.97, -2.43, -2.57, -2.72], "RPBE": [1.2, -0.26, -0.4, -0.55]}, "agreement": "The functionals agree on the sign at 300 °C, where they differ by up to 2.17 eV, or 118% of its mean size."}}, "decomposition_in_the_gas": {"method": "Single points in Gaussian bases in our DFT code, on PBE0-D3(BJ) structures, for the single steps that a search with the learned potential OrbMol-v2 found likeliest. Saddles have transition-state theory's rates, and bonds that break without one a ceiling, from rejoining at every collision. The rates are for 10 Pa of the vapour in 100 Pa of N2, and are forward ones alone, so less is lost where the products rejoin. Surfaces, chains and routes of several steps aren't counted, and can be far faster. Against 5 measured rates of silanes' and aluminium alkyls' eliminations at high pressure, the rates were off by a mean factor of 18.1 in ωB97M-V, 19.8 in PBE0-D3(BJ) and 86.0 in r²SCAN-D4. As free-energy barriers, in ωB97M-V, 8 differences between them of over 0.2 eV (0.68 on average) were 29% off, and 100% had the right sign. So ωB97M-V missed our pass mark (tenfold, with differences under 50% off and 85% right in sign). No transition metal's rate was checked, nor the slowing at low pressure. These rates aren't in the simulation.", "ScI3": {"no_result": "It isn't given here."}, "Al(CH3)3": {"fastest_at_400_°C": "Al(CH3)3 → Al(CH3)2 + CH3", "log10 of a ceiling on the calculated channels' forward rate per second at 200, 300 and 400 °C": {"ωB97M-V": [-21.6, -14.8, -9.9], "PBE0-D3(BJ)": [-18.9, -12.6, -8.1], "r²SCAN-D4": [-17.6, -11.4, -7.1], "ωB97M(2)": [-21.1, -14.3, -9.6], "CCSD(T)": [-20.3, -13.7, -9.0]}}}}, "simulated_growth": {"about": "Simulated every 25 °C. Growth is the metal's atoms a nm² in the last cycle, and counts from 0.15. It's unlimited, as in chemical vapour deposition, if it's over 30 or if a dose of the precursor by itself still deposits over a quarter as much after 200 to 1,900 s of it, on the shared steps, which lack any traps or routes that this cycle's add. That deposit may then still be changing, by tenfold or more. What one reactant deposits otherwise is named at about that share, and etching is a net loss of the metal. Such rates assume an endless supply of gas. Self-limited growth needn't be saturated, since the cycle may clear the residues that stop a reactant by itself. A window is where growth is self-limited, the metal's share of the deposit is within 9 at.% of the film's, the precursor doesn't go on depositing with its residues, and no foreign solid is named. One is named only if it's favoured at the end of every dose (in unlimited growth, of the precursor's), among the elements and the incomplete set of compounds, nearly all binary, that were calculated. The face also has to hold over one atom a nm² of each of its foreign elements, even if only in whole ligands, so a solid may be favoured within a window too. Of several, the one that gains most for each of its atoms is named, though another may be more stable. All four functionals put every checked deposition from a halide, a carbonyl or RuO4 too far uphill, by about half of its enthalpy's mean size, so a lack of growth, or etching, may be false even where they agree.", "doubt": "In rev-vdW-DF2 ScI3's dose is over 10,000 times its vapour pressure at 50 to 325 °C, so it would probably just condense there. The model doesn't let it, so any growth there may be false.", "rev-vdW-DF2": {"outcomes": {"50 to 75 °C": "no growth of Al3Sc, with solid Sc4C3 favoured", "100 to 325 °C": "no growth of Al3Sc, with solid C favoured", "350 °C": "no growth of Al3Sc, with solid C favoured; the co-reactant by itself, from the clean face, goes on depositing its own metal", "375 to 650 °C": "the cycles deposit an excess of the co-reactant's metal, with solid C favoured; the co-reactant by itself, from the clean face, goes on depositing its own metal"}, "°C": [100, 150, 200, 250, 300, 350, 400], "Sc in a cycle": [0, 0.012, 0, 0, 0, 0, 0], "Al in a cycle": [0, 0.036, 0, 0, 0, 0.39, 1.9], "Sc from the precursor alone": [0, 0, 0, 0, 0, 0, 0], "atoms from Al(CH3)3 alone, in one dose after a long exposure of the clean face": [0, 0, 0, 0, 0, 0.25, 0.64], "still_changing_in_the_last_cycle": "150 and 375 to 550 °C", "at_350_°C_where_the_cycles_give_no_growth": {"left_on_each_nm2": {"Al*": 14, "C2*": 6.8, "Al(CH3)*": 6.6, "C*": 0.17}}}, "r²SCAN+rVV10": {"outcomes": {"50 to 75 °C": "no growth of Al3Sc, with solid Sc4C3 favoured", "100 to 250 °C": "no growth of Al3Sc, with solid C favoured", "275 to 300 °C": "no growth of Al3Sc, with solid C favoured; the co-reactant by itself, from the clean face, goes on depositing its own metal", "325 to 650 °C": "the cycles deposit an excess of the co-reactant's metal, with solid C favoured; the co-reactant by itself, from the clean face, goes on depositing its own metal"}, "°C": [100, 150, 200, 250, 300, 350, 400], "Sc in a cycle": [0, 0, 0, 0, 0, 0, 0], "Al in a cycle": [0, 0.0091, 0, 0.042, 0.8, 8.8, 26], "Sc from the precursor alone": [0, 0, 0, 0, 0, 0, 0], "atoms from Al(CH3)3 alone, in one dose after a long exposure of the clean face": [0, 0, 0, 0, 0.8, 8.3, 7.9], "still_changing_in_the_last_cycle": "150, 250 and 375 to 575 °C", "at_300_°C_where_the_cycles_give_no_growth": {"left_on_each_nm2": {"Al*": 14, "C2*": 6.3, "Al(CH3)*": 3.5, "C*": 1.0}}}, "optB88-vdW": {"outcomes": {"50 to 125 °C": "no growth of Al3Sc, with solid Sc4C3 favoured", "150 to 325 °C": "no growth of Al3Sc, with solid C favoured", "350 to 375 °C": "no growth of Al3Sc, with solid C favoured; the co-reactant by itself, from the clean face, goes on depositing its own metal", "400 to 650 °C": "the cycles deposit an excess of the co-reactant's metal, with solid C favoured; the co-reactant by itself, from the clean face, goes on depositing its own metal"}, "°C": [100, 150, 200, 250, 300, 350, 400], "Sc in a cycle": [0, 0.0065, 0, 0, 0, 0, 0], "Al in a cycle": [0, 0.019, 0, 0, 0, 0.26, 1.6], "Sc from the precursor alone": [0, 0, 0, 0, 0, 0, 0], "atoms from Al(CH3)3 alone, in one dose after a long exposure of the clean face": [0, 0, 0, 0, 0, 0.18, 0.99], "still_changing_in_the_last_cycle": "175, 325 and 400 to 625 °C", "at_375_°C_where_the_cycles_give_no_growth": {"left_on_each_nm2": {"Al*": 14, "C2*": 6.8, "Al(CH3)*": 6.6, "C*": 0.25}}}, "RPBE": {"outcomes": {"50 to 150 °C": "no growth of Al3Sc", "175 °C": "no growth of Al3Sc, with solid Sc4C3 favoured", "200 to 225 °C": "self-limited growth, off the film's composition, with solid Sc4C3 favoured", "250 °C": "self-limited growth, with solid C favoured", "275 to 425 °C": "growth, with solid C favoured; the co-reactant by itself, from the clean face, goes on depositing its own metal", "450 to 550 °C": "growth, with solid C favoured; a dose converts or removes nearly all of the main solid within reach, so the amounts may depend on that assumed depth; the co-reactant by itself, from the clean face, goes on depositing its own metal", "575 to 600 °C": "growth, with solid C favoured; the co-reactant by itself, from the clean face, goes on depositing its own metal", "625 to 650 °C": "growth, off the film's composition, with solid C favoured; a dose converts or removes nearly all of the main solid within reach, so the amounts may depend on that assumed depth; the co-reactant by itself, from the clean face, goes on depositing its own metal"}, "°C": [100, 150, 200, 250, 300, 350, 400], "Sc in a cycle": [0, 0.058, 0.19, 0.16, 0.22, 0.35, 0.43], "Al in a cycle": [0, 0.013, 0.17, 0.48, 0.66, 1.1, 1.3], "Sc from the precursor alone": [0, 0, 0, 0, 0, 0, 0], "atoms from Al(CH3)3 alone, in one dose after a long exposure of the clean face": [0, 0, 0, 0.15, 0.63, 1.7, 2.5], "still_changing_in_the_last_cycle": "150 °C", "earlier_cycles_that_did_grow_where_the_last_doesn't,_if_ten_or_more": {"175 °C": 36}, "at_175_°C_where_the_cycles_give_no_growth": {"left_on_each_nm2": {"ScI3*": 1.4, "ScI2*": 0.72, "C2*": 0.42, "Al(CH3)*": 0.17}, "most_limiting_step": "Al(CH3)3* → Al(CH3)2* + CH3*, in the dose and purge of Al(CH3)3. Its barrier on the bare face is 0.30 eV. Made ten times faster both ways, it raises the growth a few cycles later from 0.13 to 0.27, the most of 13 tried that pile up no residue. Over the last 20 of 200 more cycles the mean growth is 0.23 with that haste, and 0.13 without."}}, "rev-vdW-DF2, if every adsorbate crowds every other": {"50 to 175 °C": "no growth of Al3Sc", "200 °C": "no growth of Al3Sc, with solid C favoured", "225 °C": "self-limited growth, off the film's composition, with solid C favoured", "250 °C": "self-limited growth, off the film's composition, with solid Sc4C3 favoured", "275 to 300 °C": "no growth of Al3Sc, with solid C favoured; the co-reactant by itself, from the clean face, goes on depositing its own metal", "325 to 350 °C": "the cycles deposit an excess of the co-reactant's metal, with solid C favoured; the co-reactant by itself, from the clean face, goes on depositing its own metal", "375 to 450 °C": "growth, off the film's composition, with solid C favoured; the co-reactant by itself, from the clean face, goes on depositing its own metal", "475 to 650 °C": "growth, off the film's composition, with solid C favoured; a dose converts or removes nearly all of the main solid within reach, so the amounts may depend on that assumed depth; the co-reactant by itself, from the clean face, goes on depositing its own metal"}, "rev-vdW-DF2, if a metal atom can join or leave the film with one halogen, as at a kink": {"50 to 75 °C": "no growth of Al3Sc, with solid Sc4C3 favoured", "100 to 325 °C": "no growth of Al3Sc, with solid C favoured", "350 °C": "no growth of Al3Sc, with solid C favoured; the co-reactant by itself, from the clean face, goes on depositing its own metal", "375 to 650 °C": "the cycles deposit an excess of the co-reactant's metal, with solid C favoured; the co-reactant by itself, from the clean face, goes on depositing its own metal"}}, "one_simulated_cycle": {"about": "Cycle 100 of rev-vdW-DF2's simulation at 400 °C, on each nm². Only the largest amounts are given.", "doses": [{"dose": "ScI3", "gases_given_off_less_taken_up": {"CH3(g)": 1.1, "Al(CH3)3(g)": 0.0072}, "left_after_its_purge": {"Al*": 14, "C2*": 6.8, "Al(CH3)*": 3.5, "C*": 0.18}, "change_in_solids": {"Al(s)": 1.1}}, {"dose": "Al(CH3)3", "gases_given_off_less_taken_up": {"CH3(g)": 4.4, "Al(CH3)3(g)": -1.8}, "left_after_its_purge": {"Al*": 14, "C2*": 6.8, "Al(CH3)*": 4.6, "C*": 0.18}, "change_in_solids": {"Al(s)": 0.72}}]}, "simulated_window_up_to_400_°C": {"rev-vdW-DF2": "none", "r²SCAN+rVV10": "none", "optB88-vdW": "none", "RPBE": "none", "agreement": "No functional has one.", "rev-vdW-DF2, if every adsorbate crowds every other": "none", "rev-vdW-DF2, if a metal atom can join or leave the film with one halogen, as at a kink": "none", "self-limited growth, without the window's other conditions": {"rev-vdW-DF2": "none", "r²SCAN+rVV10": "none", "optB88-vdW": "none", "RPBE": "200 to 250 °C"}}}